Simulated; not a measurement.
{"about": "The threshold displacement energy is the least kinetic energy that one atom of a crystal has to be given for a defect to be left behind. It decides which ions and electrons damage the crystal in plasma etching, ion implantation and electron microscopy, and it depends strongly on the direction of the kick. This record gathers one atom's thresholds in all the directions that were calculated, each of which has a record of its own. Simulators of implantation and radiation damage take the mean over directions. The damage may be among any of the crystal's elements, and not only the struck one.", "case": "O, bonded to 1 Ga and 3 In, in InGaZnO4 (layered, Ga/Zn-ordered structure)", "method": "Born–Oppenheimer molecular dynamics in r²SCAN, in VASP (plane waves to 400 eV, the PAW files In_d_GW, Ga_d_GW, Zn_GW, O_GW_new, the Γ point alone, no spin, and Gaussian smearing of 0.1 eV), in a cell of 182 atoms at the lattice constants of r²SCAN. One atom of the relaxed crystal is given the kick, and our own velocity Verlet integrator moves the atoms on VASP's forces. Friction on the half of the atoms that lie farthest from the kick stands in for the rest of the crystal. A trajectory ends once every atom is back on a site of its own element, though not necessarily its first one, or once the damage has stopped changing. What is left is then relaxed, and counts as damage if an atom is still out of place and the cell lies over 0.5 eV above the perfect one. The kick is raised in strides of 20%, or more while no atom gets far, and the first stride that leaves damage is halved. Where an atom first went over 1.8 bonds and came back, at under two thirds of the threshold, the kicks 9.5% on either side are tried too. This ordered crystal stands in for the films in chips, which are mostly amorphous.", "limits": "The nuclei are classical and start at rest, with no thermal or zero-point motion, which would blur the threshold. The electrons stay in their lowest state without spin, so excited states and doping play no part. The cell as a whole is neutral, though a vacancy and an interstitial in it can take opposite charges. Damage counts as lasting if it's still there at the end, however small the barrier to its healing, so much of it may not survive at room temperature. A stronger kick doesn't always leave more damage, and a narrow window of damage can be missed between the kicks that were tried, or below them.", "tests_of_the_method": "The cell's size, the friction and the rules for ending a trajectory were tested without DFT, on 180 thresholds in eight classical models of Si, diamond, SiC, GaN, CdTe, quartz and MgO, against longer runs in cells of about 4,000 atoms with no friction, and with the damage relaxed in both. Of the thresholds for any damage, 60% were the same and 86% within 20%, but 8% differed by over a factor of 1.5, and those for a vacancy and an interstitial did about as well. In the same models a search in steps of 9.5% found a lower window of damage in a tenth of the cases, a median 30% lower. The PAW files' errors at short range are from two free atoms' energy in r²SCAN, in VASP at 400 eV, less that with all electrons, in PySCF. Of 24 relaxed vacancy–interstitial pairs that were drawn at random (in Al2O3, AlN, GaAs, Ge, MgO, Si3N4, SiC, SiGe, SiO2), and run for 0.5 ps at about 250 K, 24 lasted. ", "lab_check": "In oxides this method missed its check against measurements. It sets r²SCAN's least threshold for a vacancy and an interstitial, over 10 to 16 directions, against one study's least threshold for each atom, as measured by irradiation with electrons: Al in Al2O3, 16.4 against 18 eV (−9%, Radiation Effects 74, 181 (1983)); O in Al2O3, 21.6 against 76 eV (−72%, Radiation Effects 74, 181 (1983)); O in MgO, 19.7 against 49 eV (−60%, J. Chem. Phys. 90, 807 (1989)). Other measurements for O in Al2O3 run from 40 to 90 eV. The median error is 60%, against a pass mark of 25%. Of the 3 pairs whose measured values differ by a factor of 1.5 or more, 3 are in the right order, against a mark of 80%, and the error in their log ratios is 81% of those ratios' size, against a mark of 50%. That is 3 of the 6 atoms that were planned, and the rest were left out for their cost and their little use in chips. Our damage may be among any element and has to last only a picosecond or less, whereas a measurement is put down to one element, and sees only defects that last far longer. The cause of the miss isn't known. These lowest pairs were each run for 0.5 ps at about 280 K and at 890 K. That of O in Al2O3 healed in one of its two runs, but the next lowest, at 23.7 eV, lasted, as did the other two.", "crystal_in_r²SCAN": {"name": "InGaZnO4 (layered, Ga/Zn-ordered structure)", "axes_in_which_directions_are_indexed_Å": {"a": [5.763, 0.0, 0.001], "b": [0.0, 3.3, 0.0], "c": [0.002, 0.0, 8.599]}, "volume_per_atom_Å³": 11.68, "masses_Da": {"In": 114.82, "Ga": 69.72, "Zn": 65.38, "O": 16.0}, "shortest_distance_between_the_supercell's_images_Å": 13.2, "the_struck_atom's_bonds_Å": {"Ga": [1.94], "In": [2.21, 2.21, 2.23]}, "the_struck_atom's_Bader_charge": -1.31, "mean_Bader_charges": {"In": 1.94, "Ga": 1.92, "Zn": 1.32, "O": -1.29}}, "threshold_in_r²SCAN_for_any_lasting_damage": {"least_found": {"eV": 12.5, "direction": "random direction 4, along [1 −0.25 −0.31], 65° from pointing at a bonded neighbour"}, "mean_over_random_directions": {"eV": 24.1, "standard_error_eV": 5.5, "standard_error_as_percent": 23, "directions": 6}}, "threshold_in_r²SCAN_for_a_vacancy_and_an_interstitial": {"least_found": {"eV": 12.5, "direction": "random direction 4, along [1 −0.25 −0.31], 65° from pointing at a bonded neighbour"}, "mean_over_random_directions": {"eV": 24.1, "standard_error_eV": 5.5, "standard_error_as_percent": 23, "directions": 6}}, "by_direction_in_r²SCAN": [{"direction": "about 3° off [1 0 0], 62° from pointing at a bonded neighbour", "unit_vector": [0.999, -0.024, 0.047], "for_any_lasting_damage_eV": 13.7, "for_a_vacancy_and_an_interstitial_eV": 13.7, "doubts": ["Some of these results are doubtful; see the notes after them."], "notes_on_the_results": {"doubts": ["At 14.3 eV the total energy drifted by -0.5 eV, or 3% of the kick.", "On four k-points, r²SCAN's highest potential energy after the kick of 14.3 eV moves by +1.3 eV (12%), so the thresholds may depend on the k-points and the cell's size. "]}}, {"direction": "about 3° off [0 1 0], 43° from pointing at a bonded neighbour", "unit_vector": [-0.052, 0.999, 0.009], "for_any_lasting_damage_eV": 15.0, "for_a_vacancy_and_an_interstitial_eV": 15.0, "doubts": ["Some of these results are doubtful; see the notes after them."], "notes_on_the_results": {"doubts": ["At 15.7 eV the total energy drifted by -0.7 eV, or 5% of the kick.", "On four k-points, r²SCAN's highest potential energy after the kick of 15.7 eV moves by +1.2 eV (10%), so the thresholds may depend on the k-points and the cell's size. "]}}, {"direction": "about 3° off [0 0 1], 56° from pointing at a bonded neighbour", "unit_vector": [0.04, 0.034, 0.999], "for_any_lasting_damage_eV": 15.0, "for_a_vacancy_and_an_interstitial_eV": 15.0, "doubts": ["Some of these results are doubtful; see the notes after them."], "notes_on_the_results": {"doubts": ["At 15.7 eV the total energy drifted by -1.2 eV, or 7% of the kick."]}}, {"direction": "about 3° off [−1 0 0], 28° from pointing at a bonded neighbour", "unit_vector": [-0.999, -0.038, 0.036], "for_any_lasting_damage_eV": 21.6, "for_a_vacancy_and_an_interstitial_eV": 21.6, "doubts": ["Some of these results are doubtful; see the notes after them."], "notes_on_the_results": {"doubts": ["At 20.6 eV the total energy drifted by -0.7 eV, or 3% of the kick.", "At 22.6 eV the total energy drifted by -1.1 eV, or 5% of the kick.", "On four k-points, r²SCAN's highest potential energy after the kick of 22.6 eV moves by +1.2 eV (8%), so the thresholds may depend on the k-points and the cell's size. "]}}, {"direction": "about 3° off the line of one of its bonds, towards that neighbour, 3° from pointing at a bonded neighbour", "unit_vector": [0.033, -0.041, -0.999], "for_any_lasting_damage_eV": 31.1, "for_a_vacancy_and_an_interstitial_eV": 31.1, "doubts": ["Some of these results are doubtful; see the notes after them."], "notes_on_the_results": {"doubts": ["At 32.6 eV the total energy drifted by -1.5 eV, or 5% of the kick."]}}, {"direction": "random direction 1, along [0.16 −1 0.3], 14° from pointing at a bonded neighbour", "unit_vector": [0.212, -0.77, 0.602], "for_any_lasting_damage_eV": 49.1, "for_a_vacancy_and_an_interstitial_eV": 49.1, "doubts": ["Some of these results are doubtful; see the notes after them."], "notes_on_the_results": {"doubts": ["At 46.9 eV the total energy drifted by -1.7 eV, or 4% of the kick.", "At 51.4 eV the damage is inferred and wasn't seen, since its chain of replacements ran right across the periodic cell into the image of its own vacancy.", "At 51.4 eV the total energy drifted by -3.4 eV, or 7% of the kick."]}}, {"direction": "random direction 2, along [−1 0.49 −0.37], 60° from pointing at a bonded neighbour", "unit_vector": [-0.849, 0.238, -0.472], "for_any_lasting_damage_eV": 19.7, "for_a_vacancy_and_an_interstitial_eV": 19.7, "doubts": ["Some of these results are doubtful; see the notes after them."], "notes_on_the_results": {"doubts": ["At 20.6 eV the total energy drifted by -1.5 eV, or 7% of the kick.", "On four k-points, r²SCAN's highest potential energy after the kick of 20.6 eV moves by +1.2 eV (7%), so the thresholds may depend on the k-points and the cell's size. "]}}, {"direction": "random direction 3, along [−0.05 1 0.05], 39° from pointing at a bonded neighbour", "unit_vector": [-0.079, 0.987, 0.137], "for_any_lasting_damage_eV": 15.0, "for_a_vacancy_and_an_interstitial_eV": 15.0, "doubts": ["Some of these results are doubtful; see the notes after them."], "notes_on_the_results": {"doubts": ["At 15.7 eV the total energy drifted by -0.9 eV, or 6% of the kick.", "On four k-points, r²SCAN's highest potential energy after the kick of 15.7 eV moves by +1.2 eV (10%), so the thresholds may depend on the k-points and the cell's size. "]}}, {"direction": "random direction 4, along [1 −0.25 −0.31], 65° from pointing at a bonded neighbour", "unit_vector": [0.902, -0.127, -0.414], "for_any_lasting_damage_eV": 12.5, "for_a_vacancy_and_an_interstitial_eV": 12.5, "doubts": ["Some of these results are doubtful; see the notes after them."], "notes_on_the_results": {"doubts": ["At 13.1 eV the total energy drifted by -0.4 eV, or 3% of the kick.", "On four k-points, r²SCAN's highest potential energy after the kick of 13.1 eV moves by +1.1 eV (11%), so the thresholds may depend on the k-points and the cell's size. "]}}, {"direction": "random direction 5, along [−0.93 1 −0.13], 51° from pointing at a bonded neighbour", "unit_vector": [-0.839, 0.515, -0.176], "for_any_lasting_damage_eV": 19.7, "for_a_vacancy_and_an_interstitial_eV": 19.7, "doubts": ["Some of these results are doubtful; see the notes after them."], "notes_on_the_results": {"doubts": ["At 20.6 eV the total energy drifted by -1.2 eV, or 6% of the kick."]}}, {"direction": "random direction 6, along [−1 0.76 0.51], 20° from pointing at a bonded neighbour", "unit_vector": [-0.754, 0.328, 0.57], "for_any_lasting_damage_eV": 28.4, "for_a_vacancy_and_an_interstitial_eV": 28.4, "doubts": ["Some of these results are doubtful; see the notes after them."], "notes_on_the_results": {"doubts": ["At 29.7 eV the total energy drifted by -2.4 eV, or 8% of the kick.", "On four k-points, r²SCAN's highest potential energy after the kick of 29.7 eV moves by +1.0 eV (5%), so the thresholds may depend on the k-points and the cell's size."]}}], "structures": {"about": "Lengths are in Å, positions are Cartesian, and atoms are counted from 0.", "primitive_cell": {"symbols": ["In", "In", "Ga", "Ga", "Zn", "Zn", "O", "O", "O", "O", "O", "O", "O", "O"], "cell": [[5.7629, 0.0, 0.0012], [0.0, 3.3002, 0.0], [-2.0026, 0.0, 8.5986]], "positions": [[1.8802, 1.6501, 4.2999], [4.7616, 0.0, 4.3005], [-0.0501, 1.6501, 7.3654], [3.8104, 1.6501, 1.2344], [2.8194, 0.0, 7.2937], [0.9409, 0.0, 1.3061], [1.958, 1.6501, 0.9223], [1.8024, 1.6501, 7.6775], [3.8109, 1.6501, 3.1772], [-0.0506, 1.6501, 5.4226], [4.7297, 0.0, 1.0303], [-0.9694, 0.0, 7.5695], [0.902, 0.0, 3.2909], [2.8583, 0.0, 5.3089]]}, "struck_atom_of_the_primitive_cell": 8, "supercell_in_primitive_vectors": [[-2, -1, -1], [1, -2, -1], [1, -3, 1]], "struck_atom_of_the_supercell": {"number": 8, "starts_at": [0.05, -8.25, -5.424]}}, "run_times": ["a leg of a r²SCAN trajectory in VASP, 194 runs (182 atoms): 886 to 8,893 s each on 32 vCPUs (AMD EPYC, Intel Xeon).", "r²SCAN relaxation after a trajectory, in VASP, 18 runs (182 atoms): 1,554 to 5,567 s each on 32 vCPUs (AMD EPYC, Intel Xeon)."]}